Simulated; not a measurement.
{"formula": "Sr3Ga2O6", "space_group": "I4/mmm", "property": "pair of antisites", "of": {"defect": "Ga and Sr on each other's sites", "charge": 0}, "method": {"name": "r²SCAN supercell, relaxed in a fixed cell", "program": "dft", "known_error": "It wasn't checked against measurement; in our tests larger cells changed it by up to 0.52 eV, and may change it by more where the two atoms aren't neighbours or leave their sites."}, "notes": ["Two nearby atoms of unlike elements, from among Ga and Sr, were exchanged in a supercell of 99 atoms that repeats every 11.6 Å, and all atoms were relaxed in the fixed cell.", "Only the neutral defect was calculated, though in a crystal with a gap a charged one may cost less.", "An element's sites are numbered in the order in which the structure lists them.", "The remaining notes are on the crystal's structure and ground state.", "The gap in r²SCAN is typically 20 to 30% too narrow, by our tests."], "values": {"energy_to_exchange_two_nearby_atoms_eV": 3.6}, "structure": {"cell": {"a": 3.851, "c": 20.169}, "sites": [["Sr", "2a", 0, 0, 0], ["Sr", "4e", 0, 0, 0.1816], ["Ga", "4e", 0, 0, 0.3962], ["O", "4e", 0, 0, 0.3037], ["O", "8g", 0, 0.5, 0.0845]], "relaxed_in": "r²SCAN", "starting_structure": "a calculated one from the Open Quantum Materials Database"}, "ground_state": {"method": "r²SCAN", "program": "dft", "energy_above_hull_meV_per_atom": 16, "magnetic_order": "none"}, "notes_on_the_results": {"notes": ["The cheapest pair is Ga–Sr1 (3.43 Å), whose exchange takes 3.60 eV.", "The mean distance to the atoms that were nearest to each site goes from 1.94 to 2.35 Å with Sr on Ga's site (5 O) and from 2.57 to 2.40 Å with Ga on Sr1's site (8 O, which end at 1.99 to 3.26 Å). Those atoms are each site's nearest before the swap, and needn't be so afterwards. The distances that shorten by 0.4 Å or more, to under 3.6 Å, are 5 Ga–O from 2.57 to 2.01 Å, 2 Ga–O from 4.26 to 3.17 Å, 1 O–O from 3.41 to 2.61 Å, 1 O–O from 3.41 to 2.77 Å, 1 O–O from 4.36 to 2.86 Å, 1 O–O from 4.36 to 2.98 Å and 2 more, which may include new bonds. In all, 2 O move by 1.1 to 1.2 Å.", "The crystal's gap in r²SCAN is 1.78 eV, and the swap leaves no level deep in it, and no free electrons or holes.", "A learned potential (PET-OMat) gave DFT its first guess. It also pushed the atoms around this pair to look for other minima, and the lowest that it reached in that way led DFT to the form that counts. Also relaxed: Ga–Sr1 (3.43 Å) from its first guess, 0.19 eV higher. A further pair was relaxed only with that potential, which can't rule out Ga–Sr2 (3.14 Å)."]}, "run_times": {"this_property": ["The learned potential PET-OMat, relaxations of a supercell with an antisite pair (99 atoms, 2 defect positions): 67 s on 16 vCPUs (AMD EPYC).", "r²SCAN relaxation in a fixed cell, 3 runs (99 atoms, 9 k-points): from 60 s (5 steps) to 1.8 min (8 steps) on 16 vCPUs (AMD EPYC), summing to 3.9 min.", "r²SCAN single point, 5 runs (99 atoms): from 67 s to 93 s (both of those: 9 k-points, spin-polarised) on 16 vCPUs (AMD EPYC), summing to 6.4 min.", "r²SCAN single point, 2 runs (11 atoms): 10 s (144 k-points) and 10 s (81 k-points) on 4 vCPUs (AMD EPYC).", "Together these used 3.1 vCPU-hours.", "Its runs, timed or not, include those on the perfect crystal."]}}